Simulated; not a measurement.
{"formula": "Pt2IrO6", "space_group": "C2/m", "property": "phonon spectrum", "method": {"name": "harmonic phonons by finite displacements in r²SCAN+rVV10", "program": "The DFT code for the forces and phonopy 4.13 for the interpolation, with our own scripts for the force constants and sums", "known_error": "In our tests of r²SCAN on magnetic insulators, mostly with a U, the highest optical frequency at Γ, without any longitudinal shift, was typically 1% from the measured one and at worst 35% (17 crystals), and the entropy, which lacks the spins' part, up to 22% too low (4)."}, "notes": ["The force constants are from frozen waves at 12 distinct wavevectors, on a superlattice that is at least 12 Å across.", "Its magnetic state has less symmetry than its space group, as has any distortion that comes with it, which can split modes, and where it makes two kinds of one named point, the softer is listed.", "The LO–TO splitting is from Born charges and ε∞ found by perturbation theory with PBEsol+U, on the crystal as relaxed in PBEsol+U, with a U of 2.5 eV on Ir, so the longitudinal modes and the highest frequency are less sure than the rest.", "The optical frequencies at Γ are without the shift of the longitudinal modes.", "The sums over the modes are given whether or not the crystal survives to each temperature, and leave out anharmonicity, thermal expansion and the spins' part.", "An instability between the calculated wavevectors could be missed, as could a weak one to a uniform strain.", "The Debye temperature is that of a Debye spectrum with the same mean frequency, and can lie far from the usual one, which rests on the sound waves.", "Wavevectors q are in the reciprocal axes of the conventional cell.", "The values leave out spin–orbit coupling.", "The remaining notes are on the crystal's structure and ground state.", "Without a U, the gap in r²SCAN+rVV10 of a compound with moments on an open d shell can be several times too narrow.", "The magnetic orders were compared without spin–orbit coupling, which is strong on Ir, and can change which is lowest.", "r²SCAN+rVV10 can choose the wrong magnetic order, or give one to a crystal that really has none."], "caution": "Some of these results are doubtful; see the notes after them.", "structure": {"cell": {"a": 12.283, "b": 3.119, "c": 5.494, "beta": 91.63}, "sites": [["Pt", "4i", 0.3332, 0, 0.6662], ["Ir", "2a", 0, 0, 0], ["O", "4i", 0.1602, 0, 0.0993], ["O", "4i", 0.1722, 0, 0.5703], ["O", "4i", 0.492, 0, 0.7689]], "relaxed_in": "r²SCAN+rVV10", "starting_structure": "a calculated one from the Alexandria database"}, "values": {"has_imaginary_modes": false, "highest_frequency_cm-1": 638, "optical_frequencies_at_gamma_cm-1": [93, 106, 158, 165, 235, 242, 453, 457, 495, 528, 530, 531, 545, 545, 558, 559, 560, 562, 573, 575, 577, 580, 613, 615], "highest_longitudinal_frequency_at_gamma_cm-1": 625, "frequencies_at_zone_boundary_cm-1": {"q = (1, 0, 1/2)": [35, 35, 59, 104, 110, 154, 162, 236, 244, 443, 447, 489, 512, 519, 540, 543, 550, 554, 558, 564, 565, 581, 583, 585, 598, 619, 621], "q = (0, 0, 1/2)": [48, 50, 77, 82, 126, 128, 146, 200, 289, 425, 494, 497, 517, 526, 535, 543, 544, 558, 558, 560, 564, 570, 580, 587, 595, 622, 627], "q = (1, 0, 0)": [48, 48, 80, 82, 125, 126, 139, 200, 289, 408, 490, 491, 524, 531, 539, 543, 547, 550, 561, 561, 568, 572, 584, 591, 601, 617, 623], "q = (1/2, 1/2, 1/2)": [111, 133, 146, 193, 206, 208, 252, 271, 288, 393, 422, 449, 490, 497, 506, 516, 544, 545, 549, 553, 561, 573, 582, 591, 594, 621, 628], "q = (1/2, 1/2, 0)": [117, 138, 140, 194, 206, 208, 253, 271, 288, 366, 414, 456, 491, 493, 505, 515, 530, 538, 539, 554, 571, 587, 588, 601, 601, 622, 628]}, "dispersion_cm-1": {"(ζ, 0, 0)": {"ζ = 0": [0, 0, 0, 93, 106, 158, 165, 235, 242, 453, 457, 495, 530, 530, 531, 545, 555, 558, 559, 559, 562, 575, 575, 580, 607, 615, 621], "ζ = 1/2*": [24, 39, 62, 72, 123, 127, 186, 190, 276, 421, 489, 492, 520, 531, 536, 546, 551, 552, 559, 560, 566, 572, 582, 586, 604, 616, 623], "ζ = 1": [48, 48, 80, 82, 125, 126, 139, 200, 289, 408, 490, 491, 524, 531, 539, 543, 547, 550, 561, 561, 568, 572, 584, 591, 601, 617, 623]}, "(0, ζ, 0)": {"ζ = 0": [0, 0, 0, 93, 106, 158, 165, 235, 242, 453, 457, 495, 528, 531, 531, 545, 545, 558, 559, 562, 572, 573, 575, 577, 613, 615, 616], "ζ = 1/2*": [117, 138, 139, 193, 202, 212, 249, 276, 285, 368, 409, 463, 487, 494, 502, 517, 528, 536, 541, 563, 564, 580, 594, 597, 609, 614, 631], "ζ = 1": [48, 48, 80, 82, 125, 126, 139, 200, 289, 408, 490, 491, 524, 531, 539, 543, 547, 550, 561, 561, 568, 572, 584, 591, 601, 617, 623]}, "(0, 0, ζ)": {"ζ = 0": [0, 0, 0, 93, 106, 158, 165, 235, 242, 453, 457, 495, 530, 531, 533, 545, 554, 558, 559, 559, 562, 575, 577, 580, 608, 615, 617], "ζ = 1/4*": [25, 31, 64, 71, 127, 131, 187, 188, 276, 433, 481, 496, 524, 529, 530, 544, 554, 555, 559, 559, 562, 572, 581, 584, 601, 618, 624], "ζ = 1/2": [48, 50, 77, 82, 126, 128, 146, 200, 289, 425, 494, 497, 517, 526, 535, 543, 544, 558, 558, 560, 564, 570, 580, 587, 595, 622, 627]}}, "density_of_states": {"bin_width_cm-1": 40, "percent_of_modes": [1, 4, 5, 7, 5, 5, 5, 1, 0, 1, 5, 4, 10, 19, 18, 11]}, "mean_frequency_cm-1": 416, "mean_frequency_by_element_cm-1": {"Pt": 205, "Ir": 195, "O": 523}, "debye_temperature_of_the_mean_frequency_K": 798, "widest_gap_cm-1": 77, "branch_groups": [{"branches": 9, "range_cm-1": [0, 289], "kinetic_energy_percent": {"Pt": 60, "Ir": 30, "O": 10}}, {"branches": 18, "range_cm-1": [366, 638], "kinetic_energy_percent": {"O": 95}}], "zero_point_energy_meV_per_atom": 77.3, "vibrational_free_energy_meV_per_atom": {"50 K": 77, "100 K": 76, "200 K": 68, "298 K": 54, "600 K": -21, "1000 K": -175}, "vibrational_entropy_J_per_K_mol_atoms": {"50 K": 1.4, "100 K": 4.2, "200 K": 10.4, "298 K": 16.5, "600 K": 30.8, "1000 K": 42.8}, "isochoric_heat_capacity_J_per_K_mol_atoms": {"50 K": 2.5, "100 K": 5.9, "200 K": 12.7, "298 K": 17.5, "600 K": 22.6, "1000 K": 24.1}, "isochoric_specific_heat_at_298_K_J_per_g_K": 0.232, "mean_on_site_force_constant_N_per_m": {"Pt": 682, "Ir": 621, "O": 268}, "rms_displacement_along_one_axis_at_298_K_Å": null, "rms_displacement_along_one_axis_at_0_K_Å": null, "rms_displacement_by_axis_at_298_K_Å": null}, "ground_state": {"method": "r²SCAN+rVV10", "program": "dft", "energy_above_hull_meV_per_atom": 161, "magnetic_order": "antiferromagnetic"}, "notes_on_the_results": {"notes": ["No mode is imaginary at the wavevectors that were calculated. Between them the interpolation dips to 17i cm⁻¹ in a few modes, which is probably its own error. Calculated directly at q = (2/5, 0, −1/5), where it gave 17i, the lowest mode is 21 cm⁻¹.", "The zone's boundary is listed only where a wave doubles the cell. The softest mode there has 58% of its kinetic energy on Pt, 29% on Ir and 14% on O, and moves the atoms mostly along b.", "The displacements are unsettled and may be far off, and the sums at 50 to 200 K are less sure than the rest, since they rest on the longest waves, which the interpolation makes too soft.", "The forces are those of its calculated antiferromagnetic order at 0 K.", "The dispersion's lines are in the reciprocal axes of the conventional cell, and run from Γ up to the wave that doubles the primitive cell. A point with * is interpolated, which is least sure for the lowest branches, and can make a real mode imaginary. At ζ = 0 the longitudinal modes have their shift for that direction. The moments make some equivalent directions unlike. Each line is only one of those, and its indices don't say which. Here the interpolation may well make the lowest modes too soft."]}, "run_times": {"this_property": ["r²SCAN+rVV10 single point, 207 runs (spin-polarised): from 26 s (18 atoms, 384 k-points) to 10 min (36 atoms, 192 k-points) on 16 vCPUs, summing to 8.4 h.", "PBEsol+U single point, 10 runs (18 atoms, spin-polarised): from 17 s (3×3×3 k-mesh, light settings) to 34 s (48 k-points) on 4 vCPUs (Intel Xeon), summing to 4.2 min.", "PBEsol+U single point (18 atoms, 192 k-points, spin-polarised): 13 s on 16 vCPUs (AMD EPYC).", "PBEsol+U search for the lowest filling of the orbitals, 2 runs (18 atoms, spin-polarised, light settings): 24 s (12 k-points) and 39 s (18 k-points) on 4 vCPUs (Intel Xeon).", "PBEsol+U relaxation, 3 runs (18 atoms, spin-polarised): from 20 s (180 k-points, 2 steps) to 29 s (100 k-points, 2 steps) on 16 vCPUs, summing to 70 s.", "PBEsol+U single point with band energies, 3 runs (18 atoms, 180 k-points, spin-polarised): from 16 s (bands at 30 k-points) to 59 s (bands at 302 k-points) on 16 vCPUs, summing to 96 s.", "PBEsol+U DFPT permittivity and Born charges with their ground state (18 atoms, 180 k-points, further k-points of its own for the field's response, spin-polarised): 4.5 min on 16 vCPUs (AMD EPYC).", "phonopy, phonon spectrum and thermal properties from given force constants (9 atoms): 5 s on 4 vCPUs (Intel Xeon).", "phonopy, phonon density of states from given force constants (9 atoms): 2 s on 4 vCPUs (Intel Xeon).", "phonopy, phonon dispersion from given force constants (9 atoms): 2 s on 4 vCPUs (Intel Xeon).", "Together these used 137 vCPU-hours."]}}